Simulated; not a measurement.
{"formula": "AgMnF6", "space_group": "P-1", "property": "band gap and magnetic moments under pressure", "method": {"name": "r²SCAN+U (U = 1.7 eV on Mn), from cells of slightly less and more volume with the shape and atoms relaxed, at 0 K", "program": "dft", "known_error": "In our tests of r²SCAN on nine mostly stiff crystals without moments, the gap's dE/d ln V was on average 1.0 eV from the measured one and its dE/dP 7 meV per GPa, though a soft crystal's error per GPa can be many times that, and those tests say nothing of a magnet's slopes."}, "notes": ["The remaining notes are on the crystal's structure and ground state.", "r²SCAN+U can choose the wrong magnetic order, or give one to a crystal that really has none."], "caution": "Some of these results are doubtful; see the notes after them.", "structure": {"cell": {"a": 4.91, "b": 5.148, "c": 5.296, "alpha": 65.93, "beta": 89.32, "gamma": 59.11}, "sites": [["Ag", "1a", 0, 0, 0], ["Mn", "1f", 0.5, 0, 0.5], ["F", "2i", 0.1194, 0.1549, 0.2704], ["F", "2i", 0.2668, 0.1631, 0.7313], ["F", "2i", 0.4484, 0.4024, 0.2884]], "relaxed_in": "r²SCAN+U (U = 1.7 eV on Mn)", "starting_structure": "a calculated one, made by putting other elements into a structure from the Materials Project or the Crystallography Open Database and relaxing it with the learned potential PET-OMat"}, "values": {"gap_slope_with_pressure_meV_per_GPa": -10.4, "gap_slope_with_log_volume_eV": 0.34, "least_direct_gap_slope_with_log_volume_eV": 0.63, "log_moment_slope_with_log_volume": 0.04, "hydrostatic_bulk_modulus_GPa": 32.5}, "ground_state": {"method": "r²SCAN+U", "program": "dft", "energy_above_hull_meV_per_atom": 0, "band_gap_eV": 0.62, "magnetic_order": "ferrimagnetic"}, "notes_on_the_results": {"notes": ["With 2% less and more volume (steps of 0.02 in ln V), and the shape and atoms relaxed, in the same magnetic order, the pressure changes by +0.71 and −0.59 GPa, which is a bulk modulus of 32.5 GPa. Each 1% of volume changes a by 0.31%, b by 0.63% and c by 0.22%, and the angles too.", "The r²SCAN+U gap changes by −8 meV when squeezed and by +6 meV when stretched, so dE/d ln V is 0.34 eV and dE/dP is −10.4 meV per GPa.", "The least direct gap changes by −13 meV when squeezed and by +12 meV when stretched, so its dE/d ln V is 0.63 eV and its dE/dP is −19.4 meV per GPa.", "The integral of the spin density's size, which is 0.51 μB per atom, changes by −0.09% when squeezed and by +0.07% when stretched, so d ln m/d ln V is 0.04. The net moment doesn't change.", "A slope of under 1 eV in the volume is within the method's error, so even its sign is unsure.", "The remaining notes are on the crystal's structure and ground state.", "The crystal has moments on Ag, which has no U, and in our tests on such compounds the gap in r²SCAN+U was typically a third of HSE06's."]}, "run_times": {"this_property": ["r²SCAN+U relaxation in a fixed cell, 11 runs (8 atoms, 392 k-points, spin-polarised): from 19 s (2 steps) to 44 s (5 steps) on 16 vCPUs (AMD EPYC), summing to 5.5 min.", "r²SCAN+U single point with band energies, 3 runs (8 atoms, 392 k-points, bands at 126 k-points, spin-polarised): 12 to 15 s each on 16 vCPUs (AMD EPYC), summing to 40 s.", "Together these used 98 vCPU-minutes."]}}